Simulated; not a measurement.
{"series": "Loss of dmae from Zn(dmae)Z as a radical, in the gas", "what_changes": "the ligand Z, which stays", "about": "These values are gathered from the members' own records, and the series may have further members that aren't given here. A pair of members is compared in the methods that have both. The methods disagree on it if two put it in opposite orders, each by more than any stated margin, and it's otherwise too close to tell if one is within that margin. Signs are counted likewise. A percentage is null where the mean size is within the margin. Agreement between methods doesn't show that they're right.", "quantities": [{"quantity": "the reaction's enthalpy at 298 K, in kJ/mol", "methods_and_checks": ["Single points, in Gaussian bases, on PBE0-D3(BJ) structures, with shared vibrational and spin–orbit terms. CCSD(T) is in a triple-zeta basis, with MP2's correction to quadruple zeta. A member may never have been made. The check that follows covers only the members that are marked as within it. On 36 measured main-group bond enthalpies (nearly all to H, halogens or alkyls, and none of them to Ga or In), ωB97M-V is off by a mean of 10 kJ/mol (3.1%), and passes the marks that were set beforehand."], "members": [{"member": "ZnMe(dmae) (Z = Me)", "note": "ωB97M-V's reaction energy is 37 kJ/mol below CCSD(T)'s 457 (both electronic), so the main value is unsure.", "ωB97M-V": 407.5, "PBE0-D3(BJ)": 379.1, "r²SCAN-D4": 370.5, "ωB97M(2)": 421.9, "CCSD(T)": 444.0}, {"member": "ZnCl(dmae) (Z = Cl)", "note": "ωB97M-V's reaction energy is 42 kJ/mol below CCSD(T)'s 464 (both electronic), so the main value is unsure.", "ωB97M-V": 410.9, "PBE0-D3(BJ)": 382.8, "r²SCAN-D4": 374.0, "ωB97M(2)": 425.0, "CCSD(T)": 452.4}, {"member": "Zn(dmae)2 (Z = dmae, 2-dimethylaminoethoxo)", "note": "ωB97M-V's reaction energy is 30 kJ/mol below CCSD(T)'s 455 (both electronic), so the main value is unsure.", "ωB97M-V": 412.9, "PBE0-D3(BJ)": 382.5, "r²SCAN-D4": 369.9, "ωB97M(2)": 420.1, "CCSD(T)": 443.1}], "agreement": {"margin": 4.0, "all methods": {"on_each_member's_sign": {"agree": 3, "disagree": 0}, "on_each_pair's_order": {"agree": 0, "disagree": 0, "too_close_to_tell": 3}}, "PBE0-D3(BJ) against ωB97M-V": {"on_each_member's_sign": {"agree": 3, "disagree": 0}, "on_each_pair's_order": {"agree": 0, "disagree": 0, "too_close_to_tell": 3}, "mean_difference": -29.0, "mean_absolute_difference_as_percent_of_the_mean_size": 7.1, "mean_absolute_difference_in_changes_between_members_as_percent_of_their_mean_size": null}, "r²SCAN-D4 against ωB97M-V": {"on_each_member's_sign": {"agree": 3, "disagree": 0}, "on_each_pair's_order": {"agree": 0, "disagree": 0, "too_close_to_tell": 3}, "mean_difference": -39.0, "mean_absolute_difference_as_percent_of_the_mean_size": 9.5, "mean_absolute_difference_in_changes_between_members_as_percent_of_their_mean_size": null}, "ωB97M(2) against ωB97M-V": {"on_each_member's_sign": {"agree": 3, "disagree": 0}, "on_each_pair's_order": {"agree": 0, "disagree": 0, "too_close_to_tell": 3}, "mean_difference": 11.9, "mean_absolute_difference_as_percent_of_the_mean_size": 2.9, "mean_absolute_difference_in_changes_between_members_as_percent_of_their_mean_size": null}, "CCSD(T) against ωB97M-V": {"on_each_member's_sign": {"agree": 3, "disagree": 0}, "on_each_pair's_order": {"agree": 0, "disagree": 0, "too_close_to_tell": 3}, "mean_difference": 36.1, "mean_absolute_difference_as_percent_of_the_mean_size": 8.8, "mean_absolute_difference_in_changes_between_members_as_percent_of_their_mean_size": null}}}]}